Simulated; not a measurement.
{"formula": "MnPdTe2", "space_group": "R3m", "property": "magnetic ground state among collinear orders", "method": {"name": "r²SCAN+rVV10", "program": "dft", "known_error": "On metals of V to Ni other than oxides and halides in our tests, it told rightly whether a magnet has a net moment or is an antiferromagnet in 82 of 96, made strong magnets' net moments 14% too large on average, and gave moments to 13 of 22 that have no magnetic order. Its competing phases and elements may have used any of our builds. Put on one zero, their energies agreed within 0.13 meV per atom in nine of ten, but about one magnetic run in fifty ended in another state."}, "notes": ["The moments are spins alone, and a site's is that within a sphere whose radius is about 0.4 of its atom's shortest bond.", "A label such as Te1 counts that element's sites, in the structure's order.", "The values with spin–orbit coupling rest on a further run, with no atom moved and the spins started along c. All the others leave it out.", "The polarisation is averaged over about 0.1 eV.", "Moments that are too large can reverse the polarisation's sign, as they do in iron.", "In our tests, without rVV10, r²SCAN made most magnetic metals' net moments too large, a few by over half. A weak moment can be several times too large, and even a large one may not be real."], "caution": "Some of these results are doubtful; see the notes after them.", "structure": {"cell": {"a": 4.12, "c": 20.916}, "sites": [["Mn", "3a", 0, 0, 0], ["Pd", "3a", 0, 0, 0.2629], ["Te", "3a", 0, 0, 0.3931], ["Te", "3a", 0, 0, 0.8723]], "relaxed_in": "r²SCAN+rVV10", "starting_structure": "a calculated one from the Alexandria database"}, "values": {"magnetic_order": "ferromagnetic", "kind_of_order_is_decided_in_this_method": true, "net_moment_μB_per_formula_unit": 3.75, "magnetisation_T": 0.43, "site_moments_μB": {"Mn": 4.0, "Pd": -0.11, "Te1": -0.11, "Te2": -0.13}, "spin_polarisation_at_fermi_level_percent": 21, "with_spin_orbit": {"sizes_of_spin_moments_μB": {"Mn": 4.0}, "net_spin_moment_μB_per_formula_unit": 3.78}, "without_it_on_the_same_k_points": {"sizes_of_spin_moments_μB": {"Mn": 4.0}, "net_spin_moment_μB_per_formula_unit": 3.75}, "list_of_orders": [{"order": "parallel spins", "energy_meV_per_magnetic_atom": 0}, {"order": "spins opposed in none of the Mn–Mn pairs at 4.13 Å, none at 7.14 Å and half at 7.36 Å", "energy_meV_per_magnetic_atom": 9.4}, {"order": "spins opposed in none of the Mn–Mn pairs at 4.13 Å, none at 7.14 Å and all at 7.36 Å", "energy_meV_per_magnetic_atom": 15.8}, {"order": "spins opposed in 2/3 of the Mn–Mn pairs at 4.13 Å, 2/3 at 7.14 Å and 2/3 at 7.36 Å", "energy_meV_per_magnetic_atom": 70}]}, "ground_state": {"method": "r²SCAN+rVV10", "program": "dft", "energy_above_hull_meV_per_atom": 105}, "notes_on_the_results": {"notes": ["By their coarse meshes of k-points, the list's energies can be several meV off.", "This is the lowest state found from ten collinear starts. The list's distances and energies, per Mn, are from rougher runs with fewer k-points, on the structure relaxed from parallel spins. With the two compared states relaxed and with the full k-points, the best other state of short period (spins opposed in none of the pairs at 4.13 Å, none at 7.14 Å and all at 7.36 Å) lies 17.2 meV per Mn higher. An order that turns over less often, as with two layers up and two down, or unevenly, as with one spin in four, lies closer to parallel spins, at +9.5 meV per Mn with the full k-points, but isn't counted as the best other state. The list leaves out further states, from +81 up."]}}